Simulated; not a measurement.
{"formula": "AgAu2F12", "space_group": "P-1", "property": "magnetic ordering temperature, exchange couplings and magnons", "method": {"name": "r²SCAN+rVV10 fit to collinear orders' energies, with a classical Monte Carlo", "program": "The DFT code and UppASD 6.0.2", "known_error": "Our tests had too few crystals with such spins to give its error."}, "notes": ["These values belong to the calculated collinear order, which may well not be the real one, and another order would have others.", "The couplings are from the energies of collinear orders, with the relaxed crystal held. 14 runs were made, in cells of up to 30 atoms. The k-meshes have 45 to 60 points.", "The magnons are from linear spin-wave theory without anisotropy.", "The Curie–Weiss temperature is much rougher than an ordering temperature, and can have the wrong sign where couplings compete.", "A coupling's neighbours are the number of such pairs that an atom of its first site has, on average.", "With the same couplings, quantum spins S would have mean-field and Curie–Weiss temperatures (S + 1)/S times as large as these classical ones.", "The values leave out spin–orbit coupling.", "The remaining notes are on the crystal's structure and ground state.", "Without a U, the gap in r²SCAN+rVV10 of a compound with moments on an open d shell can be several times too narrow.", "r²SCAN+rVV10 can choose the wrong magnetic order, or give one to a crystal that really has none."], "caution": "The crystal's structure or ground state is in some doubt; see the notes after the results.", "values": {"neel_temperature_K": 2.5, "mean_field_temperature_K": 4.2, "curie_weiss_temperature_K": 0.89, "model_keeps_the_order": true, "magnon_bandwidth_meV": 3.5, "fastest_magnon_speed_km_per_s": 0.91, "slowest_magnon_speed_km_per_s": 0.35, "mean_spins_with_what_they_induce_μB": {"Ag": 1.0}, "chief_couplings": [{"pair": "Ag–Ag", "distance_Å": 5.03, "neighbours": 2, "spins": "opposed", "J_meV": -0.19}, {"pair": "Ag–Ag", "distance_Å": 5.38, "neighbours": 2, "spins": "parallel", "J_meV": 0.3}, {"pair": "Ag–Ag", "distance_Å": 5.85, "neighbours": 2, "spins": "opposed", "J_meV": -0.03}, {"pair": "Ag–Ag", "distance_Å": 8.36, "neighbours": 2, "spins": "parallel", "J_meV": -0.01}, {"pair": "Ag–Ag", "distance_Å": 8.78, "neighbours": 2, "spins": "parallel", "J_meV": 0.04}, {"pair": "Ag–Ag", "distance_Å": 9.06, "neighbours": 2, "spins": "opposed", "J_meV": 0.0}]}, "structure": {"cell": {"a": 5.028, "b": 5.385, "c": 8.363, "alpha": 75.94, "beta": 90.12, "gamma": 68.28}, "sites": [["Ag", "1a", 0, 0, 0], ["Au", "2i", 0.2489, 0.5201, 0.742], ["F", "2i", 0.1484, 0.2532, 0.2817], ["F", "2i", 0.1872, 0.2826, 0.6279], ["F", "2i", 0.2078, 0.2806, 0.9515], ["F", "2i", 0.2981, 0.7523, 0.5477], ["F", "2i", 0.317, 0.755, 0.8698], ["F", "2i", 0.3465, 0.7084, 0.2247]], "relaxed_in": "r²SCAN+rVV10", "starting_structure": "a guess, made by putting other elements into another crystal's structure, and relaxing or resizing it with learned potentials"}, "ground_state": {"method": "r²SCAN+rVV10", "program": "dft", "energy_above_hull_meV_per_atom": 0, "magnetic_order": "antiferromagnetic", "kind_of_order_is_decided_in_this_method": false}, "notes_on_the_results": {"notes": ["They are fitted to E = −Σ J e·e over pairs of unit vectors, so a positive J favours parallel spins. There are 6 couplings, out to 9.1 Å, which take in those of longer bonds. The fit has no separate term for one bond within that reach. The fit misses the energies by 0.00 meV per spin, where those energies span 1.1 meV per spin. Divalent silver is like divalent copper, for which KCuF₃ came out over four times too warm, and it has hardly been tested here.", "All of one atom's couplings add up to: Ag +1.08 meV. In such a sum each counts as positive where it favours this order. In the model, parallel spins lie 0.43 meV per spin above this order, with the structure held.", "In the model this order is stable against every small turn, so no spiral, canting or other order lies lower.", "The remaining notes are on the crystal's structure and ground state.", "The magnetic order is undecided, since the lowest states are too close to rank with confidence.", "The gap depends on the order: in r²SCAN+rVV10 and on the same k-points, another state, with a net moment of 1.0 μB per formula unit, has a gap that is 0.06 eV narrower."]}, "run_times": {"this_property": ["r²SCAN+rVV10 single point, 14 runs (30 atoms, spin-polarised): from 13 s (48 k-points) to 25 s (60 k-points) on 16 vCPUs (AMD EPYC), summing to 4.8 min.", "UppASD, classical Heisenberg Monte Carlo temperature scan with the model's ground state and spin waves (2 spins and 12 couplings per cell, supercells of some thousands of spins): 26 s on 16 vCPUs (AMD EPYC).", "Together these used 84 vCPU-minutes."]}}